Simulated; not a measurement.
{"formula": "FeO", "space_group": "P2_1/m", "property": "relaxed structure and ground state", "method": {"name": "BEEF-vdW", "program": "VASP 6.6.1", "in_general": "The crystal is relaxed with density functional theory in VASP, a plane-wave PAW code, using BEEF-vdW, a nonlocal van der Waals functional that was trained on molecules, solids and surfaces, with spin. DFT starts from a learned potential's guess (PET-MAD or PET-OMat) where that lies near the starting structure, and from the starting structure too where the guess goes far. A few collinear magnetic orders are tried wherever a moment survives, and the relaxation keeps the starting symmetry unless such an order lowers it. All this is at 0 K, for perfectly ordered crystals, without zero-point energy, spin–orbit coupling or a Hubbard U. VASP gives the energies, forces and stresses, and our own optimiser moves the atoms and the cell, with the stress corrected for the finite cutoff.", "caveats": ["The ground state's runs didn't search the filling of the open d or f shell, so a state of lower energy, perhaps with a gap, may have been missed.", "Real wüstite lacks some of its Fe. This is ideal FeO, starting from the slightly rhombohedral cell that was measured at 10 K."]}, "caution": "Some of these results are doubtful; see the notes after them.", "values": {"volume_Å3_per_atom": 10.02, "density_g_per_cm3": 5.96, "formation_energy_eV_per_atom": -0.948, "band_gap_eV": 0.0, "magnetic_order": "antiferromagnetic", "net_spin_moment_μB_per_formula_unit": 0.0, "largest_atomic_spin_moment_μB": 3.4}, "structure": {"cell": {"a": 3.054, "b": 2.981, "c": 4.423, "beta": 95.77}, "sites": [["Fe", "2e", 0.2024, 0.25, 0.2152], ["O", "2e", 0.2823, 0.25, 0.7278]], "relaxed_in": "BEEF-vdW", "starting_structure": "a measured one from the Crystallography Open Database", "before_relaxation": {"space_group": "R-3m", "cell": {"a": 3.037, "c": 7.553}, "sites": [["Fe", "3a", 0, 0, 0], ["O", "3b", 0, 0, 0.5]]}}, "measured": ["Measured at 10 K, in space group R-3m: a = 3.037 Å and c = 7.553 Å (Fjellvåg et al., American Mineralogist 87, 347, 2002; COD 9002669). The relaxed volume is 0.4% smaller. The relaxed crystal is less symmetric than the measured one: its cell's shape differs by strains of up to 5.4%, and its atoms are displaced by up to 0.20 Å. The measured crystal has half as many atoms in its primitive cell."], "notes_on_the_results": {"notes": ["Relaxed FeO: space group P2_1/m, 4 atoms in the primitive cell, 10.02 Å³ per atom, 5.96 g/cm³", "The crystal began in space group R-3m with 2 atoms in the primitive cell, and lost some of that symmetry.", "Neighbours: Fe has 6 O at 2.13 to 2.26 Å and 2 Fe at 2.63 Å [FeO₆ octahedron, angles 83 to 105°]. O has 6 Fe at 2.13 to 2.26 Å.", "DFT ends in this structure both from the starting structure and from a learned potential's guess.", "Formation energy: −0.948 eV per atom, from ferromagnetic bcc Fe (space group Im-3m) and O₂ molecules.", "Magnetism: undecided, since the states that were compared may fill their orbitals differently. The results here are for the one that ends lowest, which is antiferromagnetic, with no net moment. Spins are parallel out to 3.14 Å, and opposed in all of the Fe–Fe pairs at 3.27 Å and in all at 3.31 Å. The spins form (001) layers 1.9 to 2.5 Å apart, two up and two down. The pairs that O bridges at over 140° are Fe–O–Fe at 4.27 Å (167°), all parallel; and Fe–O–Fe at 4.42 Å (167°), all opposed. The moments within atomic spheres, whose radii are about 0.4 of each atom's shortest bond and so grow with it, are Fe ±3.40, O ±0.24 μB.", "This is the lowest state found from 13 collinear starts. On one structure from earlier in the search, far from the final one, rougher runs with fewer k-points give the states these energies in meV per Fe, by the share of Fe–Fe pairs that are opposed: none at 2.97 Å, half at 3.14 Å and half at 4.32 Å, −22; none at 2.97 Å, all at 3.14 Å and all at 4.32 Å, −21; parallel, 0; this order (1/3 at 2.97 Å, 1/3 at 3.14 Å and 1/3 at 4.32 Å), +36. With each relaxed and with the full k-points, this state lies 34 meV per Fe below parallel spins. The order that is lowest in the list ends 51 meV per Fe above this one. The list leaves out further states, from +63 up.", "This order ends lower than in the list, after a relaxation that strains the crystal by up to 3.1% and shifts atoms by up to 0.20 Å.", "This order drops a symmetry axis through the Fe ions, whose partly filled d level can then take a filling of its orbitals that parallel spins may have missed. So its difference from parallel spins may not be a coupling of the spins and isn't counted as one, and the order is in doubt.", "Parallel spins gain 29 meV per Fe by a distortion that changes the crystal's symmetry, to which an opposed order led, and the comparison allows for that.", "Band gap (BEEF-vdW): none, so it is a metal. The density of states at the Fermi level, averaged over about 0.1 eV, is 0.57 per eV per atom."], "on_the_method": {"caveats": ["This order drops a symmetry axis through the Fe ions, whose partly filled d level can then take a filling of its orbitals that parallel spins may have missed. So its difference from parallel spins may not be a coupling of the spins and isn't counted as one, and the order is in doubt."]}}, "run_times": {"this_calculation": ["VASP, BEEF-vdW single point, 24 runs: from 12 s (2 atoms, 9×9×9 k-mesh, light settings) to 16 min (8 atoms, 1,728 k-points, spin-polarised) on 16 vCPUs, summing to 49 min.", "The learned potential PET-OMat, finite-difference Hessian to precondition DFT's relaxation, 17 runs: from 8 s (8 atoms) to 12 s (4 atoms) on 4 vCPUs (AMD EPYC), summing to 2.8 min.", "VASP, BEEF-vdW relaxation, 17 runs (spin-polarised): from 99 s (2 atoms, 10×10×10 k-mesh, 3 steps) to 2.5 h (8 atoms, 1,728 k-points, 11 steps) on 16 vCPUs, summing to 5.4 h.", "VASP, BEEF-vdW single point with band energies (8 atoms, 1,728 k-points, bands at 415 k-points, spin-polarised): 25 min on 16 vCPUs (AMD EPYC).", "Together these used 106 vCPU-hours."]}}